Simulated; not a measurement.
{"material": "amorphous Al₀.₆Er₀.₄O₁.₅ on GaN", "family": "amorphous insulators on GaN and silicon carbide", "design": {"channel": "GaN", "host": "Al", "guest": "Er", "share": 0.4, "nitrogen": 0}, "what": "one periodic stack of amorphous Al₀.₆Er₀.₄O₁.₅ and GaN(0001), with two interfaces", "formula": "Al29Er19Ga120H18N120O81", "method": "Quenched from the melt with the learned potential PET-MAD, and partly relaxed in r²SCAN (our DFT code) with the channel's inner planes held. The barriers use this stack's line-up, HSE06 edges for the channel, and dielectric-dependent PBE0 edges for the vibrating glass. The channel is two mirrored halves, whose backs are capped with hydrogen and face each other across a gap.", "check_against_measurements": {"summary": "Barriers for holes were compared with 18 photoemission values from three groups, mostly of simple oxides on GaN. A change of insulator within one group's values was 0.63 eV off, against 1.03 eV for predicting no change, but among the metal oxides alone it was hardly better than predicting no change. Barriers for electrons failed the same check (1.6 eV off, no better than no change), and oxynitrides, the interface's own dipole and the other properties are unchecked.", "properties": {"barrier for holes": {"bar": "missed, with an error in a change of 0.63 eV, where 0.5 was allowed and predicting no change gives 1.03", "least_change_taken_as_resolved": "0.65 eV"}}, "failed": {"barrier for electrons": "an error in a change of 1.63 eV, against a bar of 0.50 and 1.60 for predicting no change"}}, "known_limit": "Against 12 measured cases on GaN and SiC, ten of this method's conduction edges were within about 0.8 eV, as often high as low. MgO's was about 3 eV too low, and that of an oxide of Al and Ti 1.5 eV too high. So a change in the barrier for electrons between insulators was no better than predicting none. Where our DFT code holds a lanthanide's 4f shell in the core, it uses pslibrary's PAW files with an added f projector. That projector was set by agreement with VASP, so a repeat in VASP isn't wholly independent.", "caveats": ["The learned potential treated Er as Y. DFT has Er with its 4f shell in the core, so the edges leave out any 4f levels.", "By our own rule, a cell is partly crystallised if its cations' strongest Bragg peak is over half a perfect crystal's. Glassy ones have 0.15 to 0.4 of it, and some lie between.", "The hybrid's gaps of these glasses can miss those of real films by about 2 eV either way. Silica's is 9.9 eV against a measured 8.9 (Afanas'ev and Stesmans, 2000), and MgO's barriers on GaN are 2.3 eV for holes and 0.1 for electrons, against a measured 1.2 and 2.8 (Supardan and colleagues, 2019)."], "against_photoemission": "This very pair wasn't compared. In the check's Al₂O₃ on GaN, the insulator's conduction edge over the channel's valence edge is 0.13 eV above the median of 3 series of measurements (whose values span 0.8 eV), and the barrier for holes is within 0.1 eV of the median of 2 series of measurements (whose values span 0.8 eV). In the check's Al₀.₆₄Ti₀.₃₆O₁.₆₈ on GaN, the insulator's conduction edge over the channel's valence edge is 1.55 eV above one group's measured value, and the barrier for holes is 0.66 eV above one group's measured value. This design may miss by another amount.", "quench_ps": 13.8, "partly_crystallised": false, "strongest_bragg_peak_of_the_cations": 0.161, "barriers_ev": {"electrons": 2.104, "holes": 1.285}, "r2scan_gap_at_one_k_point_ev": 1.771, "largest_force_left_ev_angstrom": 0.096, "structure_from_learned_potential": {"lattice_angstrom": [[9.567, 5.524, 0.0], [-9.567, 5.524, 0.0], [0.0, 0.0, 47.313]], "sites_fractional": [["Ga", 0.0019, 0.502, 0.5909], ["Ga", 0.1645, 0.8278, 0.5919], ["Ga", 0.0113, 0.0066, 0.5912], ["Ga", 0.1712, 0.3358, 0.5904], ["Ga", 0.335, 0.6673, 0.5945], ["Ga", 0.3352, 0.1673, 0.5893], ["Ga", 0.5004, 0.502, 0.5926], ["Ga", 0.6733, 0.8359, 0.5955], ["Ga", 0.496, 0.9944, 0.5918], ["Ga", 0.665, 0.3329, 0.5928], ["Ga", 0.8331, 0.6647, 0.5935], ["Ga", 0.8356, 0.1653, 0.5923], ["N", 0.1702, 0.6648, 0.5782], ["N", 0.3308, 0.9961, 0.5781], ["N", 0.1719, 0.1713, 0.5772], ["N", 0.3356, 0.5045, 0.579], ["N", 0.5045, 0.8321, 0.5806], ["N", 0.5017, 0.336, 0.5782], ["N", 0.67, 0.6699, 0.5801], ["N", 0.8387, 0.0011, 0.5795], ["N", 0.6665, 0.1639, 0.5806], ["N", 0.8322, 0.4977, 0.5791], ["N", 0.9999, 0.8331, 0.5799], ["N", 0.0001, 0.3327, 0.5789], ["Ga", 0.1679, 0.6664, 0.5376], ["Ga", 0.3328, 0.9989, 0.5373], ["Ga", 0.1671, 0.1672, 0.5367], ["Ga", 0.3342, 0.5015, 0.5379], ["Ga", 0.5008, 0.8324, 0.5387], ["Ga", 0.5007, 0.3345, 0.5375], ["Ga", 0.6674, 0.6677, 0.5387], ["Ga", 0.8333, 0.9995, 0.5382], ["Ga", 0.6667, 0.1665, 0.5384], ["Ga", 0.8328, 0.4997, 0.5379], ["Ga", 0.9997, 0.8328, 0.5382], ["Ga", 0.9997, 0.3332, 0.5377], ["N", 0.0, 0.5, 0.5246], ["N", 0.1667, 0.8333, 0.5246], ["N", 0.0, 0.0, 0.5246], ["N", 0.1667, 0.3333, 0.5246], ["N", 0.3333, 0.6667, 0.5246], ["N", 0.3333, 0.1667, 0.5246], ["N", 0.5, 0.5, 0.5246], ["N", 0.6667, 0.8333, 0.5246], ["N", 0.5, 0.0, 0.5246], ["N", 0.6667, 0.3333, 0.5246], ["N", 0.8333, 0.6667, 0.5246], ["N", 0.8333, 0.1667, 0.5246], ["Ga", 0.0, 0.5, 0.4832], ["Ga", 0.1667, 0.8333, 0.4832], ["Ga", 0.0, 0.0, 0.4832], ["Ga", 0.1667, 0.3333, 0.4832], ["Ga", 0.3333, 0.6667, 0.4832], ["Ga", 0.3333, 0.1667, 0.4832], ["Ga", 0.5, 0.5, 0.4832], ["Ga", 0.6667, 0.8333, 0.4832], ["Ga", 0.5, 0.0, 0.4832], ["Ga", 0.6667, 0.3333, 0.4832], ["Ga", 0.8333, 0.6667, 0.4832], ["Ga", 0.8333, 0.1667, 0.4832], ["N", 0.1667, 0.6667, 0.4697], ["N", 0.3333, 1.0, 0.4697], ["N", 0.1667, 0.1667, 0.4697], ["N", 0.3333, 0.5, 0.4697], ["N", 0.5, 0.8333, 0.4697], ["N", 0.5, 0.3333, 0.4697], ["N", 0.6667, 0.6667, 0.4697], ["N", 0.8333, 1.0, 0.4697], ["N", 0.6667, 0.1667, 0.4697], ["N", 0.8333, 0.5, 0.4697], ["N", 0.0, 0.8333, 0.4697], ["N", 1.0, 0.3333, 0.4697], ["Ga", 0.1667, 0.6667, 0.4283], ["Ga", 0.3333, 1.0, 0.4283], ["Ga", 0.1667, 0.1667, 0.4283], ["Ga", 0.3333, 0.5, 0.4283], ["Ga", 0.5, 0.8333, 0.4283], ["Ga", 0.5, 0.3333, 0.4283], ["Ga", 0.6667, 0.6667, 0.4283], ["Ga", 0.8333, 1.0, 0.4283], ["Ga", 0.6667, 0.1667, 0.4283], ["Ga", 0.8333, 0.5, 0.4283], ["Ga", 0.0, 0.8333, 0.4283], ["Ga", 1.0, 0.3333, 0.4283], ["N", 0.0, 0.5, 0.4148], ["N", 0.1667, 0.8333, 0.4148], ["N", 0.0, 0.0, 0.4148], ["N", 0.1667, 0.3333, 0.4148], ["N", 0.3333, 0.6667, 0.4148], ["N", 0.3333, 0.1667, 0.4148], ["N", 0.5, 0.5, 0.4148], ["N", 0.6667, 0.8333, 0.4148], ["N", 0.5, 0.0, 0.4148], ["N", 0.6667, 0.3333, 0.4148], ["N", 0.8333, 0.6667, 0.4148], ["N", 0.8333, 0.1667, 0.4148], ["Ga", 0.0, 0.5, 0.3734], ["Ga", 0.1667, 0.8333, 0.3734], ["Ga", 0.0, 0.0, 0.3734], ["Ga", 0.1667, 0.3333, 0.3734], ["Ga", 0.3333, 0.6667, 0.3734], ["Ga", 0.3333, 0.1667, 0.3734], ["Ga", 0.5, 0.5, 0.3734], ["Ga", 0.6667, 0.8333, 0.3734], ["Ga", 0.5, 0.0, 0.3734], ["Ga", 0.6667, 0.3333, 0.3734], ["Ga", 0.8333, 0.6667, 0.3734], ["Ga", 0.8333, 0.1667, 0.3734], ["N", 0.1667, 0.6667, 0.3599], ["N", 0.3333, 1.0, 0.3599], ["N", 0.1667, 0.1667, 0.3599], ["N", 0.3333, 0.5, 0.3599], ["N", 0.5, 0.8333, 0.3599], ["N", 0.5, 0.3333, 0.3599], ["N", 0.6667, 0.6667, 0.3599], ["N", 0.8333, 1.0, 0.3599], ["N", 0.6667, 0.1667, 0.3599], ["N", 0.8333, 0.5, 0.3599], ["N", 0.0, 0.8333, 0.3599], ["N", 1.0, 0.3333, 0.3599], ["H", 0.3333, 1.0, 0.3384], ["H", 0.1667, 0.1667, 0.3384], ["H", 0.3333, 0.5, 0.3384], ["H", 0.5, 0.8333, 0.3384], ["H", 0.6667, 0.6667, 0.3384], ["H", 0.6667, 0.1667, 0.3384], ["H", 0.8333, 0.5, 0.3384], ["H", 0.0, 0.8333, 0.3384], ["H", 1.0, 0.3333, 0.3384], ["Ga", 0.0008, 0.5023, 0.9992], ["Ga", 0.1662, 0.8399, 0.9978], ["Ga", 0.0019, 0.0056, 1.0], ["Ga", 0.1661, 0.3342, 0.9985], ["Ga", 0.3318, 0.6736, 0.9983], ["Ga", 0.3404, 0.1763, 0.998], ["Ga", 0.4982, 0.5053, 0.9995], ["Ga", 0.6653, 0.8377, 0.0007], ["Ga", 0.4985, 0.0051, 0.0], ["Ga", 0.6649, 0.3407, 0.0024], ["Ga", 0.8347, 0.6759, 0.0012], ["Ga", 0.8308, 0.1688, 0.0025], ["N", 0.1661, 0.6713, 0.0124], ["N", 0.3335, 0.007, 0.0129], ["N", 0.1702, 0.1699, 0.0128], ["N", 0.3311, 0.505, 0.0122], ["N", 0.4996, 0.8386, 0.0133], ["N", 0.4995, 0.342, 0.0142], ["N", 0.6645, 0.67, 0.0138], ["N", 0.8327, 0.0017, 0.0139], ["N", 0.6637, 0.1718, 0.0147], ["N", 0.8352, 0.5072, 0.0132], ["N", 0.0019, 0.8393, 0.0138], ["N", 0.0008, 0.3362, 0.0137], ["Ga", 0.1669, 0.6676, 0.054], ["Ga", 0.3331, 0.0011, 0.0542], ["Ga", 0.1676, 0.1672, 0.0542], ["Ga", 0.3327, 0.5007, 0.0541], ["Ga", 0.4997, 0.8339, 0.0547], ["Ga", 0.4991, 0.334, 0.0551], ["Ga", 0.6661, 0.6666, 0.055], ["Ga", 0.8336, 0.9997, 0.0551], ["Ga", 0.6657, 0.1667, 0.0554], ["Ga", 0.8344, 0.5012, 0.0548], ["Ga", 0.0012, 0.8345, 0.0548], ["Ga", 0.001, 0.3343, 0.0548], ["N", 0.0, 0.5, 0.0684], ["N", 0.1667, 0.8333, 0.0684], ["N", 0.0, 0.0, 0.0684], ["N", 0.1667, 0.3333, 0.0684], ["N", 0.3333, 0.6667, 0.0684], ["N", 0.3333, 0.1667, 0.0684], ["N", 0.5, 0.5, 0.0684], ["N", 0.6667, 0.8333, 0.0684], ["N", 0.5, 0.0, 0.0684], ["N", 0.6667, 0.3333, 0.0684], ["N", 0.8333, 0.6667, 0.0684], ["N", 0.8333, 0.1667, 0.0684], ["Ga", 0.0, 0.5, 0.1098], ["Ga", 0.1667, 0.8333, 0.1098], ["Ga", 0.0, 0.0, 0.1098], ["Ga", 0.1667, 0.3333, 0.1098], ["Ga", 0.3333, 0.6667, 0.1098], ["Ga", 0.3333, 0.1667, 0.1098], ["Ga", 0.5, 0.5, 0.1098], ["Ga", 0.6667, 0.8333, 0.1098], ["Ga", 0.5, 0.0, 0.1098], ["Ga", 0.6667, 0.3333, 0.1098], ["Ga", 0.8333, 0.6667, 0.1098], ["Ga", 0.8333, 0.1667, 0.1098], ["N", 0.1667, 0.6667, 0.1233], ["N", 0.3333, 1.0, 0.1233], ["N", 0.1667, 0.1667, 0.1233], ["N", 0.3333, 0.5, 0.1233], ["N", 0.5, 0.8333, 0.1233], ["N", 0.5, 0.3333, 0.1233], ["N", 0.6667, 0.6667, 0.1233], ["N", 0.8333, 1.0, 0.1233], ["N", 0.6667, 0.1667, 0.1233], ["N", 0.8333, 0.5, 0.1233], ["N", 0.0, 0.8333, 0.1233], ["N", 1.0, 0.3333, 0.1233], ["Ga", 0.1667, 0.6667, 0.1647], ["Ga", 0.3333, 1.0, 0.1647], ["Ga", 0.1667, 0.1667, 0.1647], ["Ga", 0.3333, 0.5, 0.1647], ["Ga", 0.5, 0.8333, 0.1647], ["Ga", 0.5, 0.3333, 0.1647], ["Ga", 0.6667, 0.6667, 0.1647], ["Ga", 0.8333, 1.0, 0.1647], ["Ga", 0.6667, 0.1667, 0.1647], ["Ga", 0.8333, 0.5, 0.1647], ["Ga", 0.0, 0.8333, 0.1647], ["Ga", 1.0, 0.3333, 0.1647], ["N", 0.0, 0.5, 0.1782], ["N", 0.1667, 0.8333, 0.1782], ["N", 0.0, 0.0, 0.1782], ["N", 0.1667, 0.3333, 0.1782], ["N", 0.3333, 0.6667, 0.1782], ["N", 0.3333, 0.1667, 0.1782], ["N", 0.5, 0.5, 0.1782], ["N", 0.6667, 0.8333, 0.1782], ["N", 0.5, 0.0, 0.1782], ["N", 0.6667, 0.3333, 0.1782], ["N", 0.8333, 0.6667, 0.1782], ["N", 0.8333, 0.1667, 0.1782], ["Ga", 0.0, 0.5, 0.2196], ["Ga", 0.1667, 0.8333, 0.2196], ["Ga", 0.0, 0.0, 0.2196], ["Ga", 0.1667, 0.3333, 0.2196], ["Ga", 0.3333, 0.6667, 0.2196], ["Ga", 0.3333, 0.1667, 0.2196], ["Ga", 0.5, 0.5, 0.2196], ["Ga", 0.6667, 0.8333, 0.2196], ["Ga", 0.5, 0.0, 0.2196], ["Ga", 0.6667, 0.3333, 0.2196], ["Ga", 0.8333, 0.6667, 0.2196], ["Ga", 0.8333, 0.1667, 0.2196], ["N", 0.1667, 0.6667, 0.2331], ["N", 0.3333, 1.0, 0.2331], ["N", 0.1667, 0.1667, 0.2331], ["N", 0.3333, 0.5, 0.2331], ["N", 0.5, 0.8333, 0.2331], ["N", 0.5, 0.3333, 0.2331], ["N", 0.6667, 0.6667, 0.2331], ["N", 0.8333, 1.0, 0.2331], ["N", 0.6667, 0.1667, 0.2331], ["N", 0.8333, 0.5, 0.2331], ["N", 0.0, 0.8333, 0.2331], ["N", 1.0, 0.3333, 0.2331], ["H", 0.3333, 1.0, 0.2547], ["H", 0.1667, 0.1667, 0.2547], ["H", 0.3333, 0.5, 0.2547], ["H", 0.5, 0.8333, 0.2547], ["H", 0.6667, 0.6667, 0.2547], ["H", 0.6667, 0.1667, 0.2547], ["H", 0.8333, 0.5, 0.2547], ["H", 0.0, 0.8333, 0.2547], ["H", 1.0, 0.3333, 0.2547], ["O", 0.3392, 0.6867, 0.6345], ["Er", 0.6723, 0.8445, 0.8811], ["O", 0.1473, 0.7773, 0.6296], ["Al", 0.2074, 0.1654, 0.6515], ["O", 0.9857, 0.8141, 0.7919], ["O", 0.3283, 0.3155, 0.6717], ["O", 0.1733, 0.0612, 0.6818], ["O", 0.2419, 0.7871, 0.7399], ["Er", 0.1767, 0.1531, 0.9335], ["O", 0.0596, 0.5125, 0.7668], ["O", 0.1968, 0.9962, 0.9031], ["O", 0.779, 0.6402, 0.7029], ["Al", 0.0819, 0.3493, 0.8789], ["O", 0.9959, 0.2993, 0.8451], ["Er", 0.8457, 0.8632, 0.8179], ["Er", 0.6284, 0.2678, 0.8168], ["O", 0.3046, 0.8516, 0.6833], ["Er", 0.3313, 0.5039, 0.6614], ["O", 0.5152, 0.5181, 0.7469], ["O", 0.6456, 0.4679, 0.915], ["O", 0.4708, 0.7569, 0.8565], ["O", 0.787, 0.7531, 0.8575], ["O", 0.0496, 0.8618, 0.7233], ["O", 0.7494, 0.0793, 0.8766], ["O", 0.3723, 0.32, 0.9099], ["Er", 0.5325, 0.5095, 0.8124], ["O", 0.8747, 0.1723, 0.6325], ["Al", 0.8336, 0.8471, 0.9482], ["O", 0.9842, 0.4858, 0.9605], ["O", 0.2734, 0.0016, 0.7815], ["O", 0.0646, 0.2247, 0.9035], ["Al", 0.3582, 0.9389, 0.7588], ["O", 0.652, 0.3365, 0.9627], ["O", 0.3686, 0.2233, 0.9596], ["O", 0.8357, 0.8653, 0.9116], ["O", 0.2649, 0.4755, 0.8749], ["O", 0.416, 0.0562, 0.73], ["Al", 0.8809, 0.0171, 0.6441], ["Al", 0.6047, 0.5792, 0.7158], ["O", 0.3045, 0.5538, 0.7353], ["Al", 0.8784, 0.4222, 0.7601], ["O", 0.4904, 0.7006, 0.9099], ["O", 0.4888, 0.0372, 0.8997], ["Al", 0.4762, 0.1493, 0.6429], ["O", 0.6839, 0.7732, 0.7292], ["Er", 0.3694, 0.0936, 0.8711], ["O", 0.6202, 0.3064, 0.6309], ["Er", 0.3326, 0.8757, 0.9324], ["O", 0.4964, 0.5147, 0.6306], ["Al", 0.0128, 0.3418, 0.6421], ["Er", 0.4468, 0.8693, 0.8213], ["O", 0.2831, 0.2351, 0.8564], ["Al", 0.3084, 0.8233, 0.6465], ["O", 0.8922, 0.9553, 0.678], ["Al", 0.1838, 0.607, 0.7414], ["O", 0.3659, 0.7031, 0.9594], ["O", 0.5874, 0.9599, 0.6958], ["Er", 0.0416, 0.4963, 0.8156], ["Al", 0.1455, 0.7782, 0.7068], ["O", 0.2382, 0.7152, 0.8929], ["O", 0.1399, 0.1414, 0.8019], ["Al", 0.3387, 0.4398, 0.7566], ["O", 0.9718, 0.0401, 0.8522], ["Al", 0.0572, 0.6047, 0.8848], ["Er", 0.8659, 0.7484, 0.7521], ["Al", 0.5004, 0.6761, 0.9467], ["O", 0.8451, 0.3582, 0.7238], ["Al", 0.6616, 0.1845, 0.9515], ["O", 0.8329, 0.632, 0.6319], ["O", 0.3667, 0.5323, 0.7888], ["Er", 0.8357, 0.5294, 0.9384], ["Al", 0.0172, 0.9068, 0.689], ["O", 0.2151, 0.7516, 0.811], ["Al", 0.3574, 0.6584, 0.8838], ["O", 0.8009, 0.1646, 0.9645], ["O", 0.7059, 0.4841, 0.8234], ["O", 0.6833, 0.7254, 0.7889], ["O", 0.4501, 0.9837, 0.6307], ["O", 0.9825, 0.9973, 0.9607], ["Al", 0.288, 0.1739, 0.783], ["O", 0.836, 0.6977, 0.9618], ["O", 0.18, 0.8565, 0.9599], ["Er", 0.5273, 0.7307, 0.7617], ["O", 0.9418, 0.6563, 0.8994], ["Al", 0.9746, 0.6311, 0.65], ["O", 0.2803, 0.2595, 0.7506], ["O", 0.0596, 0.3713, 0.6771], ["O", 0.5885, 0.4008, 0.7044], ["O", 0.9919, 0.5778, 0.8504], ["O", 0.0432, 0.0513, 0.6301], ["Er", 0.7253, 0.5169, 0.8692], ["Al", 0.4601, 0.0015, 0.6985], ["Er", 0.6418, 0.4904, 0.6586], ["O", 0.095, 0.5947, 0.7089], ["O", 0.6651, 0.8153, 0.9603], ["O", 0.1508, 0.953, 0.8409], ["O", 0.6371, 0.2753, 0.865], ["Al", 0.3668, 0.3884, 0.877], ["O", 0.4751, 0.1425, 0.6786], ["Al", 0.773, 0.4769, 0.7127], ["O", 0.4546, 0.2908, 0.7972], ["Er", 0.3652, 0.2148, 0.7097], ["Er", 0.6663, 0.8355, 0.6858], ["O", 0.1665, 0.3414, 0.6296], ["Er", 0.9947, 0.8683, 0.8836], ["Al", 0.4984, 0.3767, 0.9387], ["O", 0.5095, 0.0286, 0.9606], ["O", 0.749, 0.2591, 0.9195], ["O", 0.1465, 0.3082, 0.9604], ["O", 0.5188, 0.4999, 0.8591], ["Al", 0.1407, 0.1128, 0.8374], ["O", 0.7183, 0.8767, 0.6335], ["O", 0.8142, 0.534, 0.7496], ["Al", 0.863, 0.1179, 0.8474], ["O", 0.457, 0.0543, 0.8326], ["O", 0.5307, 0.6045, 0.6842], ["Al", 0.9681, 0.4321, 0.6963], ["O", 0.0186, 0.442, 0.8982], ["Er", 0.9767, 0.308, 0.9374], ["Al", 0.6609, 0.1655, 0.8894], ["O", 0.498, 0.5198, 0.9589], ["O", 0.83, 0.3432, 0.7931], ["O", 0.9988, 0.489, 0.6304], ["O", 0.7415, 0.9905, 0.8237], ["O", 0.4757, 0.8933, 0.7743], ["O", 0.0348, 0.7642, 0.676], ["O", 0.3276, 0.1513, 0.6283], ["Al", 0.1524, 0.8703, 0.8075], ["O", 0.8605, 0.4818, 0.6766]]}, "structure_after_r2scan": {"lattice_angstrom": [[9.567, 5.524, 0.0], [-9.567, 5.524, 0.0], [0.0, 0.0, 47.313]], "sites_fractional": [["Ga", 0.9998, 0.4991, 0.5913], ["Ga", 0.1634, 0.8251, 0.593], ["Ga", 0.0102, 0.0047, 0.5924], ["Ga", 0.1687, 0.335, 0.5905], ["Ga", 0.333, 0.6642, 0.5949], ["Ga", 0.3334, 0.1642, 0.5909], ["Ga", 0.4983, 0.4976, 0.5925], ["Ga", 0.6722, 0.8336, 0.5961], ["Ga", 0.494, 0.991, 0.5929], ["Ga", 0.6629, 0.3291, 0.5938], ["Ga", 0.8314, 0.6622, 0.594], ["Ga", 0.8341, 0.1619, 0.5929], ["N", 0.1684, 0.6623, 0.5786], ["N", 0.3295, 0.9939, 0.5788], ["N", 0.1708, 0.1693, 0.5782], ["N", 0.335, 0.5027, 0.5789], ["N", 0.5033, 0.8298, 0.581], ["N", 0.4998, 0.3314, 0.5787], ["N", 0.6681, 0.667, 0.5806], ["N", 0.8381, 0.9985, 0.5799], ["N", 0.6648, 0.1607, 0.5811], ["N", 0.8298, 0.4949, 0.5795], ["N", 0.9992, 0.8314, 0.5806], ["N", 0.9968, 0.33, 0.5788], ["Ga", 0.1677, 0.6662, 0.5379], ["Ga", 0.3326, 0.9988, 0.5379], ["Ga", 0.1672, 0.167, 0.5373], ["Ga", 0.3341, 0.5015, 0.538], ["Ga", 0.5006, 0.8323, 0.539], ["Ga", 0.5003, 0.3336, 0.5379], ["Ga", 0.6672, 0.6675, 0.5389], ["Ga", 0.8335, 0.9993, 0.5385], ["Ga", 0.6664, 0.1661, 0.5387], ["Ga", 0.8324, 0.4993, 0.5382], ["Ga", 0.9998, 0.8328, 0.5386], ["Ga", 0.9992, 0.3329, 0.5377], ["N", 0.0, 0.5, 0.5246], ["N", 0.1667, 0.8333, 0.5246], ["N", 0.0, 0.0, 0.5246], ["N", 0.1667, 0.3333, 0.5246], ["N", 0.3333, 0.6667, 0.5246], ["N", 0.3333, 0.1667, 0.5246], ["N", 0.5, 0.5, 0.5246], ["N", 0.6667, 0.8333, 0.5246], ["N", 0.5, 0.0, 0.5246], ["N", 0.6667, 0.3333, 0.5246], ["N", 0.8333, 0.6667, 0.5246], ["N", 0.8333, 0.1667, 0.5246], ["Ga", 0.0, 0.5, 0.4832], ["Ga", 0.1667, 0.8333, 0.4832], ["Ga", 0.0, 0.0, 0.4832], ["Ga", 0.1667, 0.3333, 0.4832], ["Ga", 0.3333, 0.6667, 0.4832], ["Ga", 0.3333, 0.1667, 0.4832], ["Ga", 0.5, 0.5, 0.4832], ["Ga", 0.6667, 0.8333, 0.4832], ["Ga", 0.5, 0.0, 0.4832], ["Ga", 0.6667, 0.3333, 0.4832], ["Ga", 0.8333, 0.6667, 0.4832], ["Ga", 0.8333, 0.1667, 0.4832], ["N", 0.1667, 0.6667, 0.4697], ["N", 0.3333, 1.0, 0.4697], ["N", 0.1667, 0.1667, 0.4697], ["N", 0.3333, 0.5, 0.4697], ["N", 0.5, 0.8333, 0.4697], ["N", 0.5, 0.3333, 0.4697], ["N", 0.6667, 0.6667, 0.4697], ["N", 0.8333, 1.0, 0.4697], ["N", 0.6667, 0.1667, 0.4697], ["N", 0.8333, 0.5, 0.4697], ["N", 0.0, 0.8333, 0.4697], ["N", 1.0, 0.3333, 0.4697], ["Ga", 0.1667, 0.6667, 0.4283], ["Ga", 0.3333, 1.0, 0.4283], ["Ga", 0.1667, 0.1667, 0.4283], ["Ga", 0.3333, 0.5, 0.4283], ["Ga", 0.5, 0.8333, 0.4283], ["Ga", 0.5, 0.3333, 0.4283], ["Ga", 0.6667, 0.6667, 0.4283], ["Ga", 0.8333, 1.0, 0.4283], ["Ga", 0.6667, 0.1667, 0.4283], ["Ga", 0.8333, 0.5, 0.4283], ["Ga", 0.0, 0.8333, 0.4283], ["Ga", 1.0, 0.3333, 0.4283], ["N", 0.0, 0.5, 0.4148], ["N", 0.1667, 0.8333, 0.4148], ["N", 0.0, 0.0, 0.4148], ["N", 0.1667, 0.3333, 0.4148], ["N", 0.3333, 0.6667, 0.4148], ["N", 0.3333, 0.1667, 0.4148], ["N", 0.5, 0.5, 0.4148], ["N", 0.6667, 0.8333, 0.4148], ["N", 0.5, 0.0, 0.4148], ["N", 0.6667, 0.3333, 0.4148], ["N", 0.8333, 0.6667, 0.4148], ["N", 0.8333, 0.1667, 0.4148], ["Ga", 0.0, 0.5, 0.3734], ["Ga", 0.1667, 0.8333, 0.3734], ["Ga", 0.0, 0.0, 0.3734], ["Ga", 0.1667, 0.3333, 0.3734], ["Ga", 0.3333, 0.6667, 0.3734], ["Ga", 0.3333, 0.1667, 0.3734], ["Ga", 0.5, 0.5, 0.3734], ["Ga", 0.6667, 0.8333, 0.3734], ["Ga", 0.5, 0.0, 0.3734], ["Ga", 0.6667, 0.3333, 0.3734], ["Ga", 0.8333, 0.6667, 0.3734], ["Ga", 0.8333, 0.1667, 0.3734], ["N", 0.1667, 0.6667, 0.3599], ["N", 0.3333, 1.0, 0.3599], ["N", 0.1667, 0.1667, 0.3599], ["N", 0.3333, 0.5, 0.3599], ["N", 0.5, 0.8333, 0.3599], ["N", 0.5, 0.3333, 0.3599], ["N", 0.6667, 0.6667, 0.3599], ["N", 0.8333, 1.0, 0.3599], ["N", 0.6667, 0.1667, 0.3599], ["N", 0.8333, 0.5, 0.3599], ["N", 0.0, 0.8333, 0.3599], ["N", 1.0, 0.3333, 0.3599], ["H", 0.3333, 1.0, 0.3384], ["H", 0.1667, 0.1667, 0.3384], ["H", 0.3333, 0.5, 0.3384], ["H", 0.5, 0.8333, 0.3384], ["H", 0.6667, 0.6667, 0.3384], ["H", 0.6667, 0.1667, 0.3384], ["H", 0.8333, 0.5, 0.3384], ["H", 0.0, 0.8333, 0.3384], ["H", 1.0, 0.3333, 0.3384], ["Ga", 0.0003, 0.4997, 0.9993], ["Ga", 0.1675, 0.8375, 0.9981], ["Ga", 0.0016, 0.003, 0.9993], ["Ga", 0.1645, 0.331, 0.9983], ["Ga", 0.3325, 0.6706, 0.9987], ["Ga", 0.3387, 0.1738, 0.9978], ["Ga", 0.4985, 0.5026, 0.9995], ["Ga", 0.6652, 0.8358, 0.0005], ["Ga", 0.4983, 0.0028, 0.0006], ["Ga", 0.6642, 0.3368, 0.0025], ["Ga", 0.8342, 0.6743, 0.0016], ["Ga", 0.8311, 0.1671, 0.0027], ["N", 0.1665, 0.6684, 0.0125], ["N", 0.3337, 0.0058, 0.0131], ["N", 0.169, 0.1673, 0.0127], ["N", 0.331, 0.5017, 0.0121], ["N", 0.4997, 0.8363, 0.0134], ["N", 0.4991, 0.3394, 0.014], ["N", 0.6637, 0.6682, 0.014], ["N", 0.8331, 0.9995, 0.0138], ["N", 0.6639, 0.1695, 0.015], ["N", 0.8343, 0.5051, 0.0132], ["N", 0.0027, 0.8378, 0.0137], ["N", 0.0008, 0.3344, 0.014], ["Ga", 0.1669, 0.6672, 0.054], ["Ga", 0.333, 0.0011, 0.0541], ["Ga", 0.1673, 0.1667, 0.054], ["Ga", 0.3325, 0.5001, 0.0539], ["Ga", 0.4998, 0.8337, 0.0547], ["Ga", 0.4988, 0.3338, 0.055], ["Ga", 0.6658, 0.6664, 0.055], ["Ga", 0.8337, 0.9994, 0.0549], ["Ga", 0.6657, 0.1665, 0.0556], ["Ga", 0.8342, 0.5009, 0.0547], ["Ga", 0.0014, 0.8346, 0.0546], ["Ga", 0.0011, 0.3341, 0.0548], ["N", 0.0, 0.5, 0.0684], ["N", 0.1667, 0.8333, 0.0684], ["N", 0.0, 0.0, 0.0684], ["N", 0.1667, 0.3333, 0.0684], ["N", 0.3333, 0.6667, 0.0684], ["N", 0.3333, 0.1667, 0.0684], ["N", 0.5, 0.5, 0.0684], ["N", 0.6667, 0.8333, 0.0684], ["N", 0.5, 0.0, 0.0684], ["N", 0.6667, 0.3333, 0.0684], ["N", 0.8333, 0.6667, 0.0684], ["N", 0.8333, 0.1667, 0.0684], ["Ga", 0.0, 0.5, 0.1098], ["Ga", 0.1667, 0.8333, 0.1098], ["Ga", 0.0, 0.0, 0.1098], ["Ga", 0.1667, 0.3333, 0.1098], ["Ga", 0.3333, 0.6667, 0.1098], ["Ga", 0.3333, 0.1667, 0.1098], ["Ga", 0.5, 0.5, 0.1098], ["Ga", 0.6667, 0.8333, 0.1098], ["Ga", 0.5, 0.0, 0.1098], ["Ga", 0.6667, 0.3333, 0.1098], ["Ga", 0.8333, 0.6667, 0.1098], ["Ga", 0.8333, 0.1667, 0.1098], ["N", 0.1667, 0.6667, 0.1233], ["N", 0.3333, 1.0, 0.1233], ["N", 0.1667, 0.1667, 0.1233], ["N", 0.3333, 0.5, 0.1233], ["N", 0.5, 0.8333, 0.1233], ["N", 0.5, 0.3333, 0.1233], ["N", 0.6667, 0.6667, 0.1233], ["N", 0.8333, 1.0, 0.1233], ["N", 0.6667, 0.1667, 0.1233], ["N", 0.8333, 0.5, 0.1233], ["N", 0.0, 0.8333, 0.1233], ["N", 1.0, 0.3333, 0.1233], ["Ga", 0.1667, 0.6667, 0.1647], ["Ga", 0.3333, 1.0, 0.1647], ["Ga", 0.1667, 0.1667, 0.1647], ["Ga", 0.3333, 0.5, 0.1647], ["Ga", 0.5, 0.8333, 0.1647], ["Ga", 0.5, 0.3333, 0.1647], ["Ga", 0.6667, 0.6667, 0.1647], ["Ga", 0.8333, 1.0, 0.1647], ["Ga", 0.6667, 0.1667, 0.1647], ["Ga", 0.8333, 0.5, 0.1647], ["Ga", 0.0, 0.8333, 0.1647], ["Ga", 1.0, 0.3333, 0.1647], ["N", 0.0, 0.5, 0.1782], ["N", 0.1667, 0.8333, 0.1782], ["N", 0.0, 0.0, 0.1782], ["N", 0.1667, 0.3333, 0.1782], ["N", 0.3333, 0.6667, 0.1782], ["N", 0.3333, 0.1667, 0.1782], ["N", 0.5, 0.5, 0.1782], ["N", 0.6667, 0.8333, 0.1782], ["N", 0.5, 0.0, 0.1782], ["N", 0.6667, 0.3333, 0.1782], ["N", 0.8333, 0.6667, 0.1782], ["N", 0.8333, 0.1667, 0.1782], ["Ga", 0.0, 0.5, 0.2196], ["Ga", 0.1667, 0.8333, 0.2196], ["Ga", 0.0, 0.0, 0.2196], ["Ga", 0.1667, 0.3333, 0.2196], ["Ga", 0.3333, 0.6667, 0.2196], ["Ga", 0.3333, 0.1667, 0.2196], ["Ga", 0.5, 0.5, 0.2196], ["Ga", 0.6667, 0.8333, 0.2196], ["Ga", 0.5, 0.0, 0.2196], ["Ga", 0.6667, 0.3333, 0.2196], ["Ga", 0.8333, 0.6667, 0.2196], ["Ga", 0.8333, 0.1667, 0.2196], ["N", 0.1667, 0.6667, 0.2331], ["N", 0.3333, 1.0, 0.2331], ["N", 0.1667, 0.1667, 0.2331], ["N", 0.3333, 0.5, 0.2331], ["N", 0.5, 0.8333, 0.2331], ["N", 0.5, 0.3333, 0.2331], ["N", 0.6667, 0.6667, 0.2331], ["N", 0.8333, 1.0, 0.2331], ["N", 0.6667, 0.1667, 0.2331], ["N", 0.8333, 0.5, 0.2331], ["N", 0.0, 0.8333, 0.2331], ["N", 1.0, 0.3333, 0.2331], ["H", 0.3333, 1.0, 0.2547], ["H", 0.1667, 0.1667, 0.2547], ["H", 0.3333, 0.5, 0.2547], ["H", 0.5, 0.8333, 0.2547], ["H", 0.6667, 0.6667, 0.2547], ["H", 0.6667, 0.1667, 0.2547], ["H", 0.8333, 0.5, 0.2547], ["H", 0.0, 0.8333, 0.2547], ["H", 1.0, 0.3333, 0.2547], ["O", 0.3354, 0.6784, 0.6349], ["Er", 0.6666, 0.8273, 0.8784], ["O", 0.1454, 0.7739, 0.6307], ["Al", 0.2019, 0.1416, 0.6544], ["O", 0.9705, 0.7933, 0.7916], ["O", 0.3045, 0.2976, 0.6739], ["O", 0.17, 0.0395, 0.6846], ["O", 0.2229, 0.7663, 0.7425], ["Er", 0.1719, 0.1494, 0.9322], ["O", 0.0103, 0.5, 0.7711], ["O", 0.1799, 0.9911, 0.9027], ["O", 0.7663, 0.6279, 0.7024], ["Al", 0.0759, 0.3427, 0.879], ["O", 0.9694, 0.2902, 0.8472], ["Er", 0.8425, 0.8525, 0.8182], ["Er", 0.6025, 0.2196, 0.8188], ["O", 0.2961, 0.8328, 0.6851], ["Er", 0.3314, 0.4909, 0.6591], ["O", 0.4811, 0.4963, 0.742], ["O", 0.6453, 0.4558, 0.9151], ["O", 0.4625, 0.7372, 0.8559], ["O", 0.7807, 0.7329, 0.8563], ["O", 0.0314, 0.8374, 0.7251], ["O", 0.7336, 0.0552, 0.8773], ["O", 0.3691, 0.3135, 0.9098], ["Er", 0.5554, 0.4906, 0.8126], ["O", 0.8719, 0.1658, 0.633], ["Al", 0.8319, 0.8413, 0.9472], ["O", 0.978, 0.4772, 0.9609], ["O", 0.2681, 0.9785, 0.7843], ["O", 0.0566, 0.2177, 0.9039], ["Al", 0.3478, 0.9157, 0.7601], ["O", 0.6496, 0.3277, 0.9629], ["O", 0.362, 0.2174, 0.9594], ["O", 0.8237, 0.8486, 0.9105], ["O", 0.2631, 0.4601, 0.875], ["O", 0.4074, 0.0374, 0.7319], ["Al", 0.8775, 0.0106, 0.6456], ["Al", 0.59, 0.5661, 0.7142], ["O", 0.2616, 0.5211, 0.7464], ["Al", 0.8365, 0.3874, 0.7599], ["O", 0.4906, 0.6921, 0.9094], ["O", 0.4777, 0.0248, 0.9023], ["Al", 0.4756, 0.1418, 0.6446], ["O", 0.6673, 0.7528, 0.7307], ["Er", 0.3545, 0.0687, 0.873], ["O", 0.6172, 0.3006, 0.6322], ["Er", 0.3396, 0.8602, 0.9343], ["O", 0.489, 0.4951, 0.6307], ["Al", 0.0071, 0.3382, 0.6427], ["Er", 0.3968, 0.8215, 0.8224], ["O", 0.28, 0.2138, 0.8572], ["Al", 0.3051, 0.8139, 0.6478], ["O", 0.8884, 0.9456, 0.6795], ["Al", 0.1483, 0.5839, 0.7474], ["O", 0.3698, 0.6974, 0.9597], ["O", 0.5819, 0.949, 0.6964], ["Er", 0.9521, 0.4783, 0.8181], ["Al", 0.1335, 0.7579, 0.7088], ["O", 0.2401, 0.708, 0.8935], ["O", 0.1363, 0.1199, 0.8035], ["Al", 0.322, 0.4125, 0.7599], ["O", 0.9662, 0.0291, 0.8539], ["Al", 0.0556, 0.6022, 0.8885], ["Er", 0.847, 0.7248, 0.7529], ["Al", 0.5035, 0.6704, 0.9462], ["O", 0.8207, 0.3378, 0.7231], ["Al", 0.6601, 0.1766, 0.9512], ["O", 0.8296, 0.6286, 0.6324], ["O", 0.3898, 0.5062, 0.7919], ["Er", 0.8306, 0.5245, 0.9404], ["Al", 0.0082, 0.8888, 0.6909], ["O", 0.1745, 0.7166, 0.814], ["Al", 0.3529, 0.6431, 0.884], ["O", 0.8015, 0.1624, 0.9649], ["O", 0.7318, 0.4536, 0.8239], ["O", 0.6834, 0.7021, 0.7891], ["O", 0.4479, 0.9761, 0.632], ["O", 0.9821, 0.9907, 0.96], ["Al", 0.2853, 0.1519, 0.7851], ["O", 0.8327, 0.6929, 0.9624], ["O", 0.1876, 0.847, 0.9604], ["Er", 0.5133, 0.6976, 0.7648], ["O", 0.948, 0.657, 0.9053], ["Al", 0.9689, 0.6223, 0.6504], ["O", 0.2782, 0.2356, 0.753], ["O", 0.0437, 0.3566, 0.678], ["O", 0.5746, 0.3887, 0.7021], ["O", 0.9638, 0.573, 0.8569], ["O", 0.0421, 0.0477, 0.632], ["Er", 0.7265, 0.4948, 0.8707], ["Al", 0.4507, 0.9854, 0.6998], ["Er", 0.6436, 0.4889, 0.6582], ["O", 0.072, 0.5727, 0.7129], ["O", 0.665, 0.8108, 0.9605], ["O", 0.1318, 0.9285, 0.8421], ["O", 0.6207, 0.2513, 0.8658], ["Al", 0.3662, 0.3731, 0.8756], ["O", 0.4638, 0.1268, 0.6802], ["Al", 0.7568, 0.4621, 0.7119], ["O", 0.4537, 0.2672, 0.7997], ["Er", 0.3602, 0.2042, 0.711], ["Er", 0.6644, 0.8275, 0.6882], ["O", 0.1625, 0.3527, 0.6288], ["Er", 0.9836, 0.8489, 0.8838], ["Al", 0.4943, 0.368, 0.9382], ["O", 0.5102, 0.0205, 0.9613], ["O", 0.7458, 0.245, 0.919], ["O", 0.1394, 0.3003, 0.9604], ["O", 0.5233, 0.4743, 0.8576], ["Al", 0.1332, 0.0939, 0.839], ["O", 0.7177, 0.8696, 0.6343], ["O", 0.776, 0.5056, 0.7497], ["Al", 0.8549, 0.104, 0.8488], ["O", 0.4352, 0.015, 0.8356], ["O", 0.5253, 0.6017, 0.6825], ["Al", 0.952, 0.4154, 0.6971], ["O", 0.0244, 0.4403, 0.8999], ["Er", 0.9732, 0.3025, 0.9374], ["Al", 0.649, 0.1447, 0.8901], ["O", 0.4996, 0.5143, 0.9588], ["O", 0.7773, 0.2869, 0.7902], ["O", 0.9911, 0.4843, 0.6309], ["O", 0.7414, 0.9721, 0.8253], ["O", 0.4508, 0.8542, 0.7771], ["O", 0.0287, 0.7487, 0.6774], ["O", 0.3259, 0.1432, 0.6301], ["Al", 0.133, 0.8492, 0.8083], ["O", 0.85, 0.4715, 0.6767]]}, "definitions": "The barrier for holes is the channel's valence edge less the insulator's, and that for electrons is the insulator's conduction edge less the channel's. By our own rule, the glass's valence edge passes over one filled level for every 20 anions, which in oxides usually puts it 0.2 to 0.7 eV under the highest, and with nitrogen can put it further. Its conduction edge passes over up to as many empty levels that are spread over fewer than ten atoms.", "run_times": ["r²SCAN and HSE06 on the channel's crystal in our DFT code (4 atoms): 11 s on 16 vCPUs (Intel Xeon).", "melt, quench and vibrations of the glass with PET-MAD, 6 runs (110 atoms): 2,093 to 2,158 s each on 4 vCPUs (AMD EPYC).", "r²SCAN relaxation of the glass in our DFT code, 6 runs (110 atoms): 193 to 524 s each on 16 vCPUs (AMD EPYC, Intel Xeon).", "levels of the glass in our DFT code, once with HSE06 and twice with dielectric-dependent PBE0, 6 runs (110 atoms): 209 to 415 s each on 16 vCPUs (AMD EPYC, Intel Xeon).", "melt and quench of the insulator on the channel with PET-MAD, 10 runs (297 atoms): 701 to 1,843 s each on 16 vCPUs (AMD EPYC, Intel Xeon).", "r²SCAN relaxation of the stack in our DFT code, 10 runs (387 atoms): 411 to 1,306 s each on 16 vCPUs (Intel Xeon)."]}